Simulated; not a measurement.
{"formula": "CrTe", "space_group": "P6_3/mmc", "property": "relaxed structure and formation energy", "method": {"name": "r²SCAN", "program": "dft", "known_error": "On magnetic metals in our tests, it missed measured formation enthalpies by 0.08 eV per atom and volumes by 2% on average. Its competing phases and elements may have used any of our builds. Put on one zero, their energies agreed within 0.13 meV per atom in nine of ten, but about one magnetic run in fifty ended in another state."}, "notes": ["A learned potential took the relaxation's first steps, and DFT finished it. No distortion of lower symmetry was looked for, except any that an order of spins or orbitals brings, so the crystal may be unstable against one.", "The values with spin–orbit coupling rest on a further run, with no atom moved and the spins started along c. All the others leave it out.", "The hull is built from a list of measured and predicted phases of these elements, in the same method. Most of those were relaxed by a learned potential and then loosely by DFT, which in a few left the potential's cell as it was.", "In our tests the cohesive energies of 22 transition metals missed by 0.4 eV per atom on average, and a compound carries its elements' errors in proportion.", "The states at the Fermi level are averaged over about 0.1 eV.", "The formation energy is relative to antiferromagnetic bcc Cr and trigonal Te.", "r²SCAN can give a metal moments that are too large, or that the real one lacks, and can choose the wrong order.", "r²SCAN's large moments on Cr made several metals' volumes over 5% too large in our tests.", "r²SCAN puts the magnetic metals Cr, Fe and Co too low in energy beside many of their compounds, so this crystal's energy above the hull may be too high."], "values": {"formation_energy_eV_per_atom": -0.375, "energy_above_hull_meV_per_atom": 29, "cohesive_energy_eV_per_atom": 3.25, "band_gap_eV": 0.0, "states_at_fermi_level_per_eV_per_atom": 0.38, "unenhanced_sommerfeld_coefficient_mJ_per_K2_per_mol_of_atoms": 0.89, "density_g_per_cm3": 6.28, "volume_Å3_per_atom": 23.75, "magnetic_order": "ferromagnetic", "kind_of_order_is_decided_in_this_method": true, "net_moment_μB_per_formula_unit": 4.0, "formation_energy_with_spin_orbit_eV_per_atom": -0.366, "band_gap_with_spin_orbit_eV": 0.0, "states_at_fermi_level_with_spin_orbit_per_eV_per_atom": 0.38, "dimensions_of_bonding": 3, "is_polar": false, "nearest_neighbours_Å": {"Cr–Te": 2.88}, "neighbours": {"Cr": "6 Te at 2.88 Å and 2 Cr at 3.22 Å [CrTe₆ octahedron]", "Te": "6 Cr at 2.88 Å"}, "lowest_mixture_of_other_formulas": [{"formula": "Cr3Te4", "space_group": "C2/m", "share_of_atoms": 0.875, "formation_energy_eV_per_atom": -0.462, "structure_is_from": "the Materials Project"}, {"formula": "Cr", "share_of_atoms": 0.125}], "energy_above_that_mixture_meV_per_atom": 29}, "measured": ["The measured magnetic order is ferromagnetic, at 2 K, by vibrating-sample magnetometry, on a bulk crystal (Wu et al., Nature Communications, 2021).", "The measured Curie temperature is 340 K, from the magnetisation's temperature dependence, on a single crystal (Shelke et al., Physical Review B, 2025).", "A real order can be non-collinear, or repeat over a longer distance than any of the few arrangements that are calculated.", "Measured: band gap 0 eV (B8_1 (NiAs type), metallic, no gap).", "Measured: saturation moment per atom 1.2 μB (hexagonal pyrrhotite structure, 0 K).", "Measured: saturation moment per atom 1.25 μB.", "Measured: volume 21.31 Å³/atom (diffraction)."], "structure": {"cell": {"a": 4.127, "c": 6.44}, "sites": [["Cr", "2a", 0, 0, 0], ["Te", "2c", "1/3", "2/3", 0.25]], "relaxed_in": "r²SCAN", "before_relaxation": {"source": "a calculated one from the Materials Project", "space_group": "Pnma", "cell": {"a": 6.273, "b": 4.123, "c": 7.178}, "sites": [["Cr", "4c", 0.003, 0.25, 0.2453], ["Te", "4c", 0.2461, 0.25, 0.5832]]}}, "notes_on_the_results": {"notes": ["The crystal's relaxation began in space group Pnma with 8 atoms in the primitive cell, and ended within 0.03 Å of the higher symmetry of space group P6_3/mmc.", "Through its 6 Te, Cr shares faces with 2 Cr, edges with 6 Cr, and corners with 12 Cr (Cr–Te–Cr 131°).", "Another structure of this formula, one from the Materials Project in space group Fm-3m, lies 16 meV per atom above the crystal.", "The relaxed crystal is itself among the listed phases, one from the Materials Project, and the Materials Project or the COD lists a sample in that entry's space group, which needn't be the relaxed crystal's."]}, "run_times": {"relaxation_and_ground_state": ["r²SCAN single point, 8 runs (8 atoms, spin-polarised): from 6 s (54 k-points) to 14 s (240 k-points, light settings) on 4 vCPUs (AMD EPYC), summing to 83 s.", "r²SCAN single point, 14 runs (spin-polarised): from 6 s (8 atoms, 224 k-points, light settings) to 21 s (16 atoms, 112 k-points, light settings) on 16 vCPUs (AMD EPYC), summing to 2.9 min.", "r²SCAN relaxation, 7 runs (spin-polarised): from 15 s (8 atoms, 224 k-points, 7 steps) to 55 s (16 atoms, 240 k-points, 5 steps) on 16 vCPUs (AMD EPYC), summing to 3.6 min.", "r²SCAN single point with band energies, 2 runs (4 atoms, 2,304 k-points, spin-polarised): 12 s (bands at 13 k-points) and 13 s (bands at 381 k-points) on 16 vCPUs (AMD EPYC).", "r²SCAN single point with density of states (4 atoms, 1,764 k-points, spin-polarised): 12 s on 16 vCPUs (AMD EPYC).", "r²SCAN+SOC single point with density of states (4 atoms, 1,764 k-points): 82 s on 16 vCPUs (AMD EPYC).", "Together these used 2.3 vCPU-hours."]}}